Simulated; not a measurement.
{"fragment": "Ni(tmeda)Cl2", "formula": "NiC6H16N2Cl2", "abbreviations": {"tmeda": "tetramethylethylenediamine, C6H16N2"}, "face": "Ni₂Al₃(10-11)", "about": "Part of a network of reactions for the thermal atomic layer deposition of Ni2Al3 on itself. The slab was cut from the crystal at rev-vdW-DF2's lattice (a = 4.023, c = 4.895 Å), and is 8.5 Å thick, with its lowest 56% of atoms held and Al outermost. In rev-vdW-DF2 it had the lowest surface energy of 27 endings of 9 low-index faces that aren't polar, each in its smallest cell, at chemical potentials midway between those of the film's equilibria with its two neighbouring solids. In rev-vdW-DF2's tests of this slab with Cl, CO and an adatom, a finer k-mesh than the energies' moved an energy of adsorption by up to 0.01 eV (0.9%), a wider cell (where the site was the same) by 0.01 eV (0.9%), and more held layers by 0.04 eV (2.9%), where the percentages are of those energies' mean size.", "method": "Plane-wave PAW DFT. rev-vdW-DF2 made the structures and vibrations, from starts that learned potentials proposed, and r²SCAN+rVV10, optB88-vdW and RPBE are single points on those structures. optB88-vdW is close kin to rev-vdW-DF2, so their agreement shows little, and RPBE has no dispersion, so it binds large fragments too weakly. A star marks what is adsorbed. Each fragment is alone in its cell on a clean face, where a film that grows is crowded and rough. Energies are electronic, with no zero-point energy unless they say so. The slab is Al96Ni48, with its lowest 80 atoms held, in a cell of 1.93 nm² by 27.5 Å, with a dipole correction. Its k-mesh is 2×2 shifted for structures and 3×3 for energies, which are extrapolated from a Gaussian smearing of 0.2 eV. Each energy had a search for lower electronic states. rev-vdW-DF2's also tested for a magnet, and the other methods have spin only where it found one. Free molecules and solids were relaxed in rev-vdW-DF2 too, in cells and meshes of their own, and each method has one cutoff for them and the slab. Atoms count as bonded within 1.22 times the sum of their covalent radii plus 0.1 Å, and hollows of different stacking aren't told apart. Wavenumbers are with the slab held still, so by the reduced mass the stretch of a bond to one of its atoms is too low, by up to about half where that atom is much the lighter.", "search": "The learned potential PET-MAD relaxed 112 starts, which were made by bringing the free molecule down onto the face, so a form that lies behind a barrier isn't among them. It then tried 96 changes to the lowest. Another learned potential relaxed 144 more starts. DFT relaxed 2 of the proposed structures.", "known_errors": ["Against 9 binding energies of H, O and small molecules on Ru, Rh and Ir, derived from measurements, the mean absolute error was 0.33 eV (29% of the mean size) in rev-vdW-DF2, 0.49 (43%) in r²SCAN+rVV10, 0.33 (29%) in optB88-vdW and 0.29 (25%) in RPBE. In rev-vdW-DF2, all of them were too strong. RPBE's error is mostly that of NH₃ and two alkanes, which it binds too weakly or not at all. In rev-vdW-DF2, 7 differences between them of over 0.2 eV (0.61 on average) were 25% off, and 100% had the right sign. So rev-vdW-DF2 missed our pass mark (0.2 eV and 25%, with differences under 50% off and 85% right in sign). Trends between faces are barely tested. No measured case had a halogen, a precursor or a large ligand, or was on Mo or a compound.", "In all 26 whole reactions that were checked against tabulated enthalpies (of metal halides, carbonyls and RuO₄), all four methods put the way from the gaseous precursor to the film too far uphill, by a mean 1.6 to 1.9 eV a molecule (47% to 57% of the mean size). Their spread doesn't show this error, and how it's shared among the steps is unknown.", "A random 75 early fragments were searched again, about three times as hard and from another seed. In rev-vdW-DF2 that found a state over 0.1 eV lower (3% of a mean formation energy) in 6 of them, by at most 0.8 eV. The larger ones among them had had about 50 to 65 starts on PET-MAD, where later ones have 112."], "first_starts_that_became_something_else_on_PET-MAD": {"Ni(tmeda)Cl* + Cl*": 20, "Ni(tmeda)* + 2 Cl*": 6}, "adsorption_energy_eV": {"reaction": "Ni(tmeda)Cl2(g) → Ni(tmeda)Cl2*", "rev-vdW-DF2": -4.91, "r²SCAN+rVV10": -4.47, "optB88-vdW": -5.03, "RPBE": -3.09, "range": "1.94 eV, 44% of their mean size (0.56 eV without RPBE)", "signs": "agree"}, "formation_energy_eV": {"reaction": "Ni(solid) + 6 CH4(g) + 2 NH3(g) + 2 HCl(g) → Ni(tmeda)Cl2* + 8 H2(g)", "rev-vdW-DF2": 0.19, "r²SCAN+rVV10": 0.61, "optB88-vdW": -0.15, "RPBE": 3.74, "range": "3.89 eV, 332% of their mean size (0.76 eV without RPBE)", "signs": "differ"}, "desorption": {"about": "Whole, by detailed balance with an ideal gas, assuming that every collision sticks with no barrier, on 15 sites a nm². It may react sooner. The adsorbate's atoms vibrate harmonically on a rigid slab, with imaginary modes and those under 50 cm⁻¹ raised to that, which understates the entropy of what is loosely bound.", "°C": [200, 300, 400], "rev-vdW-DF2_zero_point_change_on_adsorbing_eV": -0.03, "free_energy_of_adsorption_at_10_Pa_eV": {"rev-vdW-DF2": [-3.57, -3.29, -3.02], "r²SCAN+rVV10": [-3.12, -2.85, -2.57], "optB88-vdW": [-3.69, -3.41, -3.14], "RPBE": [-1.75, -1.47, -1.2]}, "log10_rate_constant_per_s": {"rev-vdW-DF2": [-34.3, -25.3, -19.0], "r²SCAN+rVV10": [-29.5, -21.4, -15.6], "optB88-vdW": [-35.5, -26.3, -19.9], "RPBE": [-14.9, -9.3, -5.4], "range": [20.6, 17.0, 14.5], "range_without_RPBE": [6.0, 4.9, 4.3]}}, "in_rev-vdW-DF2": {"bonded": "Ni to 4 Al; N to 1 Al; Cl to 1 Al (×2)", "bonds_to_the_slab_Å": {"Ni1–Al(s)": [2.36, 2.44, 2.46, 2.47], "N17–Al(s)": [2.28], "Cl26–Al(s)": [2.34], "Cl27–Al(s)": [2.31]}, "own_bonds_Å": {"Ni1–N6": 2.18, "C2–N6": 1.48, "N6–C7": 1.48, "N6–C11": 1.48, "C11–C14": 1.52, "C14–N17": 1.5, "N17–C18": 1.49, "N17–C22": 1.48, "Ni1–Cl26": 2.54, "Ni1–Cl27": 2.53}, "bader_charge_e": -2.8, "bader_charges_e": {"Ni1": -1.16, "C2": 0.3, "N6": -0.93, "C7": 0.28, "C11": 0.3, "C14": 0.27, "N17": -1.08, "C18": 0.28, "C22": 0.28, "Cl26": -0.78, "Cl27": -0.78}, "work_function_eV": {"clean": 3.88, "with_it": 3.29}, "largest_move_of_a_slab_atom_Å": 0.32, "wavenumbers_cm-1": "55 62 68 72 87 107 127 134 137 155 160 165 194 212 217 219 223 243 263 288 297 306 319 338 348 439 446 465 495 523 785 808 849 961 976 995 1007 1054 1064 1078 1093 1119 1130 1170 1174 1212 1227 1262 1300 1332 1376 1384 1392 1409 1410 1418 1421 1423 1425 1437 1440 1442 1445 1449 1457 2857 2880 2886 2888 2899 2900 2906 2936 2969 2979 2981 3017 3019 3022 3056 3063", "poses_and_their_eV_above_it_on_the_structures_mesh": [["Ni to 4 Al; N to 1 Al; Cl to 1 Al (×2)", 0.0], ["Ni to 4 Al; N to 1 Al; Cl to 1 Al (×2)", 0.07]], "structure_Å": "Ni1 0.00 0.00 1.56; C2 -0.58 -0.18 4.49; H3 -0.37 -1.25 4.37; H4 -1.21 -0.02 5.39; H5 0.37 0.35 4.60; N6 -1.27 0.34 3.29; C7 -1.50 1.79 3.48; H8 -0.54 2.31 3.54; H9 -2.06 2.19 2.62; H10 -2.08 1.97 4.40; C11 -2.62 -0.27 3.15; H12 -3.26 0.11 3.98; H13 -3.05 0.12 2.21; C14 -2.63 -1.78 3.14; H15 -2.58 -2.18 4.17; H16 -1.75 -2.17 2.59; N17 -3.85 -2.35 2.49; C18 -5.08 -1.68 3.01; H19 -5.96 -2.21 2.63; H20 -5.09 -1.71 4.12; H21 -5.13 -0.64 2.66; C22 -3.93 -3.77 2.91; H23 -4.79 -4.25 2.43; H24 -4.04 -3.83 4.01; H25 -3.01 -4.29 2.61; Cl26 1.62 1.76 2.41; Cl27 1.70 -1.68 2.38; Al(s) -0.97 -1.61 -0.01; Al(s) 1.21 1.60 0.11; Al(s) -1.42 1.04 -0.01; Al(s) 1.69 -1.09 0.14; Al(s) -3.68 -2.24 0.22"}, "doubts": ["Some of these results are doubtful; see the notes after them."], "notes_on_the_results": {"doubts": ["Each method takes the free molecule at its own lowest spin, with 0 unpaired electrons in rev-vdW-DF2, but 2 in r²SCAN+rVV10 and 2 in RPBE. On the surface they all began from rev-vdW-DF2's spin, so one that favours another may bind it too weakly, by up to several tenths of an eV."]}, "run_times": ["a search for a fragment's poses with the learned potential PET-MAD (171 atoms): 2,058 s on 16 vCPUs (Intel Xeon).", "relaxations with a learned potential, and not DFT (171 atoms): 44 s on one shared H100.", "rev-vdW-DF2 relaxation of a slab, 3 runs (144 to 171 atoms): 128 to 673 s each on 16 vCPUs (AMD EPYC, Intel Xeon).", "rev-vdW-DF2 single point on a slab, with a search for lower electronic states, 2 runs (144 atoms): 99 to 707 s each on 16 vCPUs (AMD EPYC, Intel Xeon).", "r²SCAN+rVV10 single point on a slab, with a search for lower electronic states, 2 runs (144 to 171 atoms): 380 to 575 s each on 16 vCPUs (Intel Xeon).", "optB88-vdW single point on a slab, with a search for lower electronic states, 2 runs (144 to 171 atoms): 102 to 115 s each on 16 vCPUs (AMD EPYC).", "RPBE single point on a slab, with a search for lower electronic states, 2 runs (144 to 171 atoms): 76 to 416 s each on 16 vCPUs (AMD EPYC, Intel Xeon).", "a run of the DFT code that needed more memory (171 atoms): 268 s on 16 vCPUs (AMD EPYC).", "rev-vdW-DF2 single point on a slab, with a search for lower electronic states (171 atoms): 317 s on 32 vCPUs (AMD EPYC).", "rev-vdW-DF2 force constants of an adsorbate by finite differences in the DFT code, 5 runs (171 atoms): 1,134 to 3,866 s each on 16 vCPUs (AMD EPYC, Intel Xeon)."]}